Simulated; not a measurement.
{"formula": "SrSc2Ir9", "space_group": "R-3m", "property": "electric field gradients and quadrupole couplings", "method": {"name": "r²SCAN", "program": "dft", "known_error": "These runs use's own PAW data, which differ from the ground state's."}, "notes": ["The gradients are for atoms at rest. Vzz is the tensor's principal value of largest size. A coupling is the size of eQVzz/h, for the isotope's tabulated quadrupole moment Q (Stone, IAEA, INDC(NDS)-0833, 2021). A site's number counts its element's sites in the structure's order.", "Spin–orbit coupling is left out, which can move the gradients at and beside Ir. In our tests it moved some heavy elements' by next to nothing, and Bi's in Bi₂Se₃ by over half."], "caution": "Some of these results are doubtful; see the notes after them.", "values": {"sites": {"Sr": {"Vzz_1e21_V_per_m2": 6.53, "asymmetry": 0.0, "isotope": "87Sr", "quadrupole_coupling_size_MHz": 48.2, "highest_NQR_line_MHz": 8.03}, "Sc": {"Vzz_1e21_V_per_m2": 1.44, "asymmetry": 0.0, "isotope": "45Sc", "quadrupole_coupling_size_MHz": 7.67, "highest_NQR_line_MHz": 1.64}, "Ir1": {"Vzz_1e21_V_per_m2": -22.4, "asymmetry": 0.0, "Vzz_axis": "along c", "isotope": "191Ir", "quadrupole_coupling_size_MHz": 442, "highest_NQR_line_MHz": 221}, "Ir2": {"Vzz_1e21_V_per_m2": -15.5, "asymmetry": 0.0, "Vzz_axis": "along c", "isotope": "191Ir", "quadrupole_coupling_size_MHz": 306, "highest_NQR_line_MHz": 153}, "Ir3": {"Vzz_1e21_V_per_m2": -17.4, "asymmetry": 0.33, "Vzz_axis": "at 34° to its shortest bond (to Ir)", "isotope": "191Ir", "quadrupole_coupling_size_MHz": 344, "highest_NQR_line_MHz": 175}}}, "structure": {"cell": {"a": 5.264, "c": 25.651}, "sites": [["Sr", "3a", 0, 0, 0], ["Sc", "6c", 0, 0, 0.139], ["Ir", "3b", 0, 0, 0.5], ["Ir", "6c", 0, 0, 0.3344], ["Ir", "18h", 0.1646, 0.8354, 0.2486]], "relaxed_in": "r²SCAN", "starting_structure": "a calculated one from the Alexandria database"}, "ground_state": {"method": "r²SCAN", "program": "dft", "energy_above_hull_meV_per_atom": 97, "magnetic_order": "none"}, "notes_on_the_results": {"notes": ["By Löwdin's projections in the DFT code, Ir1's d orbitals hold 7.94 electrons, and dxy + dx²−y² − (dxz + dyz)/2 − dz² is +0.21, with z along the axis of Vzz; Ir2's d orbitals hold 7.97 electrons, and dxy + dx²−y² − (dxz + dyz)/2 − dz² is +0.36, with z along the axis of Vzz; Ir3's d orbitals hold 7.93 electrons, and dxy + dx²−y² − (dxz + dyz)/2 − dz² is +0.22, with z along the axis of Vzz. These counts move charge from anions to cations, so they compare only between sites with like neighbours, and to about 0.03 electron. A positive imbalance makes Vzz more positive, but uneven p orbitals, which aren't counted, often outweigh it.", "The gradient at Ir1, Ir2 and Ir3 is less sure than the known error says.", "At Sr and Sc, a coarser mesh of k-points may change the gradient by up to a quarter, or by 0.04 × 10²¹ V/m² where it is small."]}, "run_times": {"this_property": ["r²SCAN single point with electric field gradients (12 atoms, 864 k-points): 2.0 min on 4 vCPUs (Intel Xeon).", "r²SCAN single point with electric field gradients on a coarser k-mesh as a check (12 atoms, 500 k-points): 28 s on 4 vCPUs (Intel Xeon).", "r²SCAN single point (12 atoms, 500 k-points): 71 s on 4 vCPUs (Intel Xeon).", "Together these used 15 vCPU-minutes."]}}